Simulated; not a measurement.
{"formula": "C6H6N2O8U", "space_group": "Pc", "property": "effective masses", "method": {"name": "r²SCAN+rVV10 without spin–orbit coupling or phonons, as the bare bands' conductivity masses, averaged over each edge's carriers at 300 K", "program": "The DFT code and BoltzTraP2 26.3.1"}, "notes": ["A carrier's mass is the harmonic mean over directions.", "The distance to the next band is the least at one k-point, among the states within 0.1 eV of the edge.", "A density-of-states mass gives the effective density of states at 300 K, and can lie under the conductivity mass where a band isn't parabolic.", "Values are capped at 50 mₑ. A heavier mass is only rough, and the interpolation's noise can make it far too light.", "In reality an actinide's 5f bands are much changed by spin–orbit coupling and by correlation, which are left out, so the figures for any edge that is made of them are only a rough guide.", "Coordinates of k are in the reciprocal axes of the conventional cell.", "The remaining notes are on the crystal's structure and ground state.", "Where empty 5f levels set the gap, that in r²SCAN+rVV10 can be far narrower than a hybrid functional's, and we haven't tested it against measurement.", "With spin–orbit coupling a gap in r²SCAN+rVV10 is usually too narrow, so it needn't be nearer the real one than the gap without."], "caution": "Some of these results are doubtful; see the notes after them.", "structure": {"cell": {"a": 5.319, "b": 6.225, "c": 14.466, "beta": 99.02}, "sites": [["U", "2a", -0.0072, 0.1988, -0.0005], ["C", "2a", 0.0677, 0.3045, 0.7827], ["C", "2a", 0.2048, 0.0953, 0.7915], ["C", "2a", 0.3156, 0.2068, 0.3775], ["C", "2a", 0.3531, 0.03, 0.7255], ["C", "2a", 0.3682, 0.1529, 0.6362], ["C", "2a", 0.4705, 0.2688, 0.3129], ["O", "2a", 0.0914, 0.4183, 0.7144], ["O", "2a", 0.1843, 0.1156, 0.5686], ["O", "2a", 0.2867, 0.3362, 0.0294], ["O", "2a", 0.5549, 0.2661, 0.6334], ["O", "2a", 0.7014, 0.0598, 0.9692], ["O", "2a", 0.8161, 0.4405, 0.5113], ["O", "2a", 0.8933, 0.231, 0.1522], ["O", "2a", 0.9436, 0.351, 0.8484], ["N", "2a", 0.1886, 0.0219, 0.3678], ["N", "2a", 0.4916, 0.1491, 0.2383], ["H", "2a", 0.3037, 0.3021, 0.4392], ["H", "2a", 0.5853, 0.4136, 0.3231], ["H", "2a", 0.6852, 0.4015, 0.55], ["H", "2a", 0.7295, 0.1981, 0.1754], ["H", "2a", 0.9512, 0.3361, 0.531], ["H", "2a", 0.9616, 0.3675, 0.1844]], "relaxed_in": "r²SCAN+rVV10", "starting_structure": "a measured one from the Crystallography Open Database"}, "values": {"electron_mass_mₑ": "over 50", "electron_masses_by_direction_mₑ": {"at 28° from c": "over 50", "at 28° from the normal to the bc plane": "over 50", "along b": "over 50"}, "electron_density_of_states_mass_mₑ": "over 50", "conduction_bottom_at": "zone-boundary point k = (0.5, 0.5, 0)", "distance_to_the_next_conduction_band_eV": 0.0, "hole_mass_mₑ": 13, "hole_masses_by_direction_mₑ": {"at 22° from c": 6.0, "at 22° from the normal to the bc plane": 20, "along b": "over 50"}, "hole_density_of_states_mass_mₑ": 9.2, "effective_density_of_valence_states_at_300_K_per_cm3": 7e+20, "valence_top_at": "zone-boundary point k = (0, 0.5, 0)", "distance_to_the_next_valence_band_eV": 0.0}, "ground_state": {"method": "r²SCAN+rVV10", "program": "dft", "energy_above_hull_meV_per_atom": 168, "magnetic_order": "none"}, "notes_on_the_results": {"notes": ["The conduction band comes within 0.02 eV of its bottom at the zone-boundary point k = (0, 0.5, 0) too.", "Electrons, whose edge lies at the zone-boundary point k = (0.5, 0.5, 0): 2000 mₑ at 28° from c, 4000 at 28° from the normal to the bc plane and 4700 along b, with a harmonic mean of 3100. Their band comes within 0.02 eV of that edge at the zone-boundary point k = (0, 0.5, 0), where the gap counts as direct. Their density-of-states mass, with all bands and valleys, is 50 mₑ. At the edge's own wavevector, the next band lies 0.01 eV higher. Among the states within 0.1 eV of the edge, that vertical distance falls to zero.", "Holes, whose edge lies at the zone-boundary point k = (0, 0.5, 0): 6.00 mₑ at 22° from c, 20.4 at 22° from the normal to the bc plane and 59 along b, with a harmonic mean of 12.9. Their density-of-states mass, with all bands and valleys, is 9.16 mₑ. At the edge's own wavevector, the next band lies 0.12 eV lower. Among the states within 0.1 eV of the edge, that vertical distance falls to zero.", "HSE06 puts the conduction bottom at Γ, so the electrons' masses may differ from these.", "HSE06 puts the valence top at Γ, so the holes' masses may differ from these.", "A check of the slopes at some points suggests that the interpolation makes the electrons about 13% too heavy.", "A check of the slopes at some points suggests that the interpolation makes the holes about 10% too heavy."], "on_the_method": {"known_error": "We have no test on bands as narrow as its electrons' and holes', whose masses depend strongly on the functional, and whose real carriers often hop as small polarons."}}, "run_times": {"this_property": ["r²SCAN+rVV10 single point with band energies, 6 runs (46 atoms, 24 k-points): from 31 s (bands at 1 k-point) to 3.6 min (bands at 320 k-points) on 16 vCPUs, summing to 10 min.", "BoltzTraP2, band interpolation and Boltzmann transport (46 atoms, 12 bands, 179 irreducible k-points): 4 s on 4 vCPUs (AMD EPYC).", "Together these used 2.7 vCPU-hours."]}}